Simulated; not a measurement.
{"formula": "Li2PaNpN4", "space_group": "I-4m2", "property": "effective masses", "method": {"name": "r²SCAN without spin–orbit coupling or phonons, as the bare bands' conductivity masses, averaged over each edge's carriers at 300 K", "program": "The DFT code and BoltzTraP2 26.3.1"}, "notes": ["A carrier's mass is the harmonic mean over directions.", "The distance to the next band is the least at one k-point, among the states within 0.1 eV of the edge.", "The masses are averaged over magnetic domains.", "The moments are held in their order, which a real crystal may have lost at 300 K. Another order, even of nearly the same energy, can halve or double a heavy mass.", "In reality an actinide's 5f bands are much changed by spin–orbit coupling and by correlation, which are left out, so the figures for any edge that is made of them are only a rough guide.", "The remaining notes are on the crystal's structure and ground state.", "Few compounds of Pa have been made, so a missing competing phase is likelier than usual.", "A partly filled 5f shell has several states in r²SCAN, and a calculation can end in one that is up to 0.1 eV per atom above the lowest, with another gap and another ranking of the magnetic orders.", "The ground state's moments on neptunium are the spins alone, without the orbital moments that spin–orbit coupling brings. The real moments on neptunium, and their order, may be quite different, or they may vanish.", "r²SCAN puts the filled 5f levels of neptunium too high and the empty ones too low, so the real gap may be much wider than r²SCAN's.", "The ground state's two gaps alone don't show whether spin–orbit coupling has inverted the bands.", "With spin–orbit coupling a gap in r²SCAN is usually too narrow, unless the bands are inverted, so it needn't be nearer the real one than the gap without.", "r²SCAN can choose the wrong magnetic order, or give one to a crystal that really has none."], "caution": "Some of these results are doubtful; see the notes after them.", "values": {"electron_mass_mₑ": 5.5, "electron_masses_by_direction_mₑ": {"in the ab plane": 3.9, "along c": 33}, "electron_density_of_states_mass_mₑ": 9.5, "effective_density_of_conduction_states_at_300_K_per_cm3": 7.3e+20, "distance_to_the_next_conduction_band_of_its_spin_eV": 0.04, "hole_mass_mₑ": 3.1, "hole_masses_by_direction_mₑ": {"in the ab plane": 3.0, "along c": 3.4}, "hole_density_of_states_mass_mₑ": 3.2, "effective_density_of_valence_states_at_300_K_per_cm3": 1.4e+20, "distance_to_the_next_valence_band_of_its_spin_eV": 0.24}, "structure": {"cell": {"a": 4.35, "c": 11.398}, "sites": [["Li", "2a", 0, 0, 0], ["Li", "2c", 0, 0.5, 0.25], ["Pa", "2b", 0, 0, 0.5], ["Np", "2d", 0, 0.5, 0.75], ["N", "4e", 0, 0, 0.2865], ["N", "4f", 0, 0.5, 0.5439]], "relaxed_in": "r²SCAN", "starting_structure": "a calculated one from the Alexandria database"}, "ground_state": {"method": "r²SCAN", "program": "dft", "energy_above_hull_meV_per_atom": 18, "magnetic_order": "antiferromagnetic"}, "notes_on_the_results": {"notes": ["HSE06 puts a band edge in another valley, so the masses may differ from these.", "The gap of these bands, 0.76 eV, is well under HSE06's, 2.13, so their edges may be other states than the real ones, or have other shapes.", "The magnetic cell is twice as large as the crystal's primitive cell. That folds the bands, so the next band can be the same one, brought from another wavevector."], "on_the_method": {"known_error": "We have no test on magnets or on bands as narrow as its electrons' and holes', whose masses depend strongly on the functional, and whose real carriers often hop as small polarons."}}, "run_times": {"this_property": ["r²SCAN single point with band energies, 6 runs (16 atoms, 200 k-points, spin-polarised): from 47 s (bands at 196 k-points) to 3.8 min (bands at 320 k-points) on 16 vCPUs, summing to 11 min.", "BoltzTraP2, band interpolation and Boltzmann transport (16 atoms, 12 bands, 499 irreducible k-points): 9 s on 4 vCPUs (AMD EPYC).", "Together these used 3.0 vCPU-hours."]}}